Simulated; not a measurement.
{"formula": "Ca5Au2", "space_group": "C2/c", "property": "surface energy and work function", "of": {"face": "(1 0 0)", "termination": "Ca, with Au at 1.78 Å beneath it as cut"}, "method": {"name": "r²SCAN on a slab", "program": "dft", "known_error": "In our r²SCAN tests, work functions were 0.2 eV too low on average and up to 0.7 (37 faces of 16 crystals), and five elements' mean surface energies within 21% of measurement; compounds' are untested."}, "notes": ["The surface stress is rough: in our test on one face of a metal, it went from 0.8 to 1.9 N/m with the mesh and the thickness.", "The cut breaks 26.2 Ca–Ca (3.73 to 3.90 Å) and 7.5 Ca–Au (3.23 Å) bonds per nm², for the two new faces together.", "The slab is bare and stoichiometric. A learned potential (PET-OMat) chose its cut and starting positions, from which r²SCAN relaxed it. A reconstruction may have been missed, and no other thickness was tried.", "The values leave out spin–orbit coupling."], "values": {"surface_energy_J_per_m2": 0.57, "work_function_eV": 2.68, "tensile_surface_stress_averaged_over_directions_N_per_m": 0.5, "outer_atoms_move_out_from_slab_middle_A": {"Ca": -0.15}}, "structure": {"cell": {"a": 16.781, "b": 6.917, "c": 7.717, "beta": 97.73}, "sites": [["Ca", "4e", 0, 0.0744, 0.25], ["Ca", "8f", 0.0911, 0.3945, 0.921], ["Ca", "8f", 0.2178, 0.0799, 0.3162], ["Au", "8f", 0.1107, 0.2087, 0.5817]], "relaxed_in": "r²SCAN", "starting_structure": "a measured one from the Crystallography Open Database", "slab": {"atoms": 28, "thickness_A": 16.6, "surface_cell": {"a": 6.92, "b": 7.72, "gamma": 90.0}}}, "ground_state": {"method": "r²SCAN", "program": "dft", "energy_above_hull_meV_per_atom": 0, "magnetic_order": "none"}, "run_times": {"this_property": ["The learned potential PET-OMat, first guess at the structure, which DFT may not use (14 atoms): 9 s on 4 vCPUs (Intel Xeon).", "The learned potential PET-OMat, screening and relaxations of candidate slabs, 3 runs (at most 112 atoms): from 45 s (1 face) to 3.2 min (15 faces) on 16 vCPUs, summing to 4.9 min.", "r²SCAN relaxation in a fixed cell, 4 runs (28 atoms, cell with vacuum): from 45 s (30 k-points, 4 steps) to 56 s (20 k-points, 5 steps) on 16 vCPUs (AMD EPYC), summing to 3.4 min.", "r²SCAN single point, 7 runs: from 28 s (14 atoms, 448 k-points) to 61 s (28 atoms, 48 k-points, cell with vacuum) on 16 vCPUs (AMD EPYC), summing to 5.5 min.", "Together these used 3.7 vCPU-hours.", "These runs were for 4 cuts of its faces together."]}}